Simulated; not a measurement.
{"material": "ZrO2 with Sn on 12.5% of the cation sites, stress-free", "series": ["ZrO2 with 4 X on cation sites, in a cell of 32 formula units, stress-free: the element X changes", "Fluorite oxides with 4 Sn on cation sites, in a cell of 32 formula units, stress-free: the host changes", "ZrO2 with n Sn on cation sites, in a cell of 32 formula units, stress-free: the number n changes"], "method": "Plane-wave PAW DFT in our DFT code, with static nuclei, in a neutral periodic cell of 32 formula units, Zr28Sn4O64. Structures were searched with the learned potential PET-MAD, which also proposed the steps, and relaxed on r²SCAN+rVV10's forces at the k-point (¼, ¼, ¼). Values in r²SCAN, PBEsol and LDA are each relaxed again in that functional, on its own lattice, and HSE06's are single points on the r²SCAN+rVV10 structures. Energies, gaps and charges are taken on four k-points that include Γ, after a search for lower electronic states, which also tries spin in the main method, and in the others if the gap is narrow. A gap is between the last filled and the first empty level there, a defect's included. The smooth cutoff is centred at 570 eV, or 510 eV in HSE06. The cell's edges are free and its angles held, but for the monoclinic phase's own. The polar phase's long axis is a, its polar and spacer layers alternate along b, and its polar axis is c. Space groups are those of the pure oxides. Each phase was tested for a plateau by relaxing its atoms further, towards 0.001 eV/Å, and then its cell if they moved, and any fall of over 0.5 meV per formula unit was kept. The cations are in one fixed quasi-random arrangement. Coordinations are Hoppe's effective ones, with their weighted bond lengths. The search for the tetragonal phase leans against forms in which Hf and Zr lose their eighth bond, and of two searches for a sevenfold phase, one that keeps it whole is preferred to one that half collapses. Two cells' levels are lined up by the mean electrostatic potential at their O atoms. There is no vibrational, surface or interface energy.", "known_errors": ["The checks against measurements give mean differences, for r²SCAN+rVV10 unless another method is named. Our marks were set beforehand. A value's is in brackets, and changes between compositions or stresses have to be within 50% of their size, with 80% going the right way.", "The polar phase's lattice constants, against measured ones of HfO2 with Ce, Y or Zr and of ZrO2: 0.6% off on 16 values (mark 1%). This met our marks.", "The HSE06 gap, against a film of Hf0.5Zr0.5O2: 6% too high on 1 value (mark 10%). This met our marks.", "The tetragonal phase's energy over the monoclinic's at 0 K, against the heats of that change in hot HfO2 and ZrO2: 28% too high on 2 values (mark 30%); the change is 98% off. This missed our marks.", "Whether the dopants with which one lab found a high remanent polarisation (Y, La, Sr, Ba, Nd, Sm and Er) favour polar over monoclinic HfO2, at 6.25%, more than those with a low one (Al, Ga, In, Mg, Co and Ni): 42 of 42 pairs go the right way. This met our marks. The order within either group wasn't tested.", "Which way HfO2's phases move with more Y, Sr, Ba, Mg or Ce, against experiment: 5 of 6 go the right way. This met our marks. The wrong one is Mg's.", "Other dopants weren't checked, nor the effects of vacancies or strain.", "VASP's r²SCAN+rVV10 differs by 6% on 23 energies (of 36 meV per formula unit on average).", "In undoped crystals, on 33 energies (of 47 meV per formula unit on average), the differences from the RPA are 6% for r²SCAN+rVV10, 33% for r²SCAN, 13% for PBEsol, 35% for LDA and 50% for HSE06.", "A doped cell's stress-free phases are searched twice, the second time harder. So a lower form may remain.", "Another quasi-random arrangement of the dopants changed 84 energies between phases by 24% on average, and 28 meV per formula unit at most."], "energy_over_the_polar_phase_meV_per_formula_unit": {"monoclinic (P2₁/c)": {"r²SCAN+rVV10": -24.3, "r²SCAN": -39.1, "PBEsol": -41.2, "LDA": -28.8, "HSE06": -50.9, "methods_agree_on_the_sign": "yes"}, "antipolar orthorhombic (Pbca)": {"r²SCAN+rVV10": -10.4, "r²SCAN": -3.2, "PBEsol": -8.0, "LDA": -11.7, "HSE06": 0.9, "methods_agree_on_the_sign": "too close to tell"}, "tetragonal (P4₂/nmc)": {"r²SCAN+rVV10": 21.1, "r²SCAN": 20.9, "PBEsol": 20.9, "LDA": 11.9, "HSE06": 19.8, "methods_agree_on_the_sign": "yes"}}, "lowest_of_these": {"r²SCAN+rVV10": "monoclinic", "r²SCAN": "monoclinic", "PBEsol": "monoclinic", "LDA": "monoclinic", "HSE06": "monoclinic"}, "r²SCAN+rVV10_over_the_polar_phase_in_two_other_quasi_random_arrangements_searched_once_meV_per_formula_unit": [{"monoclinic": -25.9, "antipolar": -9.7, "tetragonal": 18.3, "Pbcn": 57.2}, {"monoclinic": -24.4, "antipolar": -9.7, "tetragonal": 20.1}], "changes": {"from": "ZrO2, stress-free", "the monoclinic (P2₁/c) phase's energy over the polar phase's, in meV per formula unit": {"r²SCAN+rVV10": 9.9, "r²SCAN": 11.3, "PBEsol": 11.5, "LDA": 10.7, "HSE06": 11.8, "methods_agree_on_the_sign": "yes"}, "the antipolar orthorhombic (Pbca) phase's energy over the polar phase's, in meV per formula unit": {"r²SCAN+rVV10": 3.4, "r²SCAN": 6.8, "PBEsol": 3.2, "LDA": 1.5, "HSE06": 8.3, "methods_agree_on_the_sign": "too close to tell"}, "the tetragonal (P4₂/nmc) phase's energy over the polar phase's, in meV per formula unit": {"r²SCAN+rVV10": -5.7, "r²SCAN": -9.5, "PBEsol": -5.1, "LDA": 1.8, "HSE06": -11.9, "methods_agree_on_the_sign": "too close to tell"}, "the polar phase's gap, in eV": {"r²SCAN+rVV10": -0.19, "r²SCAN": -0.15, "PBEsol": -0.32, "LDA": -0.32, "HSE06": -0.21, "methods_agree_on_the_sign": "yes"}, "the polar phase's last filled and first empty levels, in eV": {"HSE06": [0.0, -0.21]}}, "phases": {"polar orthorhombic (Pca2₁)": {"search": "PET-MAD relaxed 51 starts, of which 51 kept this phase, and r²SCAN+rVV10 refined 2.", "r²SCAN+rVV10": {"a_b_c_A": [5.285, 5.051, 5.086], "volume_per_cation_site_A3": 33.94, "by_element": {"Sn": {"coordination": 6.3, "bond_A": 2.106, "bader_charge_e": 2.59}, "Zr": {"coordination": 6.7, "bond_A": 2.144, "bader_charge_e": 2.69}, "O": {"coordination": 3.4, "bond_A": 2.139, "bader_charge_e": -1.34}}, "mean_anion_shifts_from_fluorite_A": {"tetragonal_along_a": 0.368, "polar_along_c": 0.265, "antipolar_along_c": 0.278}, "rms_shift_from_the_pure_phase_A": 0.06}, "r²SCAN": {"a_b_c_A": [5.318, 5.062, 5.104]}, "PBEsol": {"a_b_c_A": [5.273, 5.046, 5.077]}, "LDA": {"a_b_c_A": [5.222, 5.012, 5.035]}, "gap_eV": {"r²SCAN+rVV10": 4.21, "r²SCAN": 4.25, "PBEsol": 3.55, "LDA": 3.58, "HSE06": 5.31}}, "monoclinic (P2₁/c)": {"search": "PET-MAD relaxed 51 starts, of which 51 kept this phase, and r²SCAN+rVV10 refined 2.", "r²SCAN+rVV10": {"a_b_c_A": [5.31, 5.127, 5.208], "angles_deg": [90.0, 90.0, 98.8], "volume_per_cation_site_A3": 35.03, "by_element": {"Sn": {"coordination": 6.5, "bond_A": 2.114, "bader_charge_e": 2.6}, "Zr": {"coordination": 6.7, "bond_A": 2.14, "bader_charge_e": 2.69}, "O": {"coordination": 3.4, "bond_A": 2.139, "bader_charge_e": -1.34}}}, "r²SCAN": {"a_b_c_A": [5.358, 5.153, 5.193], "angles_deg": [90.0, 90.0, 98.8]}, "PBEsol": {"a_b_c_A": [5.313, 5.128, 5.195], "angles_deg": [90.0, 90.0, 99.1]}, "LDA": {"a_b_c_A": [5.252, 5.083, 5.169], "angles_deg": [90.0, 90.0, 99.1]}, "gap_eV": {"r²SCAN+rVV10": 3.95, "r²SCAN": 3.97, "PBEsol": 3.33, "LDA": 3.37, "HSE06": 5.02}, "last_filled_and_first_empty_levels'_shifts_from_the_polar_phase_eV": {"HSE06": [0.03, -0.26]}}, "antipolar orthorhombic (Pbca)": {"search": "PET-MAD relaxed 51 starts, of which 51 kept this phase, and r²SCAN+rVV10 refined 2.", "r²SCAN+rVV10": {"a_b_c_A": [5.251, 5.028, 5.079], "volume_per_cation_site_A3": 33.52, "by_element": {"Sn": {"coordination": 6.9, "bond_A": 2.132, "bader_charge_e": 2.6}, "Zr": {"coordination": 6.8, "bond_A": 2.15, "bader_charge_e": 2.69}, "O": {"coordination": 3.5, "bond_A": 2.145, "bader_charge_e": -1.34}}}, "r²SCAN": {"a_b_c_A": [5.259, 5.041, 5.093]}, "PBEsol": {"a_b_c_A": [5.243, 5.022, 5.072]}, "LDA": {"a_b_c_A": [5.205, 4.986, 5.03]}, "gap_eV": {"r²SCAN+rVV10": 4.19, "r²SCAN": 4.16, "PBEsol": 3.56, "LDA": 3.63, "HSE06": 5.28}, "last_filled_and_first_empty_levels'_shifts_from_the_polar_phase_eV": {"HSE06": [-0.11, -0.14]}}, "tetragonal (P4₂/nmc)": {"search": "PET-MAD relaxed 59 starts, of which 59 kept this phase, and r²SCAN+rVV10 refined 4.", "r²SCAN+rVV10": {"a_b_c_A": [5.249, 5.09, 5.085], "volume_per_cation_site_A3": 33.97, "by_element": {"Sn": {"coordination": 5.5, "bond_A": 2.056, "bader_charge_e": 2.58}, "Zr": {"coordination": 6.4, "bond_A": 2.142, "bader_charge_e": 2.7}, "O": {"coordination": 3.1, "bond_A": 2.132, "bader_charge_e": -1.34}}, "rms_shift_from_the_pure_phase_A": 0.17, "share_of_Hf_and_Zr_with_eight_bonds_of_those_that_vacancies_allow": 0.89}, "r²SCAN": {"a_b_c_A": [5.286, 5.107, 5.094]}, "PBEsol": {"a_b_c_A": [5.226, 5.079, 5.077]}, "LDA": {"a_b_c_A": [5.151, 5.036, 5.039]}, "gap_eV": {"r²SCAN+rVV10": 4.4, "r²SCAN": 4.43, "PBEsol": 3.72, "LDA": 3.71, "HSE06": 5.49}, "last_filled_and_first_empty_levels'_shifts_from_the_polar_phase_eV": {"HSE06": [-0.14, 0.04]}}, "non-polar orthorhombic (Pbcn)": {"search": "PET-MAD relaxed 51 starts, of which 51 kept this phase, and r²SCAN+rVV10 refined 2.", "not_found": "In r²SCAN+rVV10 it relaxed to a structure nearer to the tetragonal phase. It ended 0.17 Å rms from the pure tetragonal phase, with 0 atoms over 0.7 Å from its sites, and 11% of the way to the polar phase. That end lies at +21.1 meV per formula unit from the polar phase."}}, "r²SCAN+rVV10_structure_of_the_polar_phase": {"cell_A": [[10.57, 0.0, 0.0], [0.0, 10.103, 0.0], [0.0, 0.0, 10.171]], "fractional_positions": {"Sn": "0.0209 0.0063 0.0056; 0.2276 0.5053 0.2561; 0.5229 0.5049 0.5065; 0.4811 0.7430 0.7510", "Zr": "0.0161 0.0088 0.4979; 0.9846 0.2405 0.2488; 0.9836 0.2394 0.7495; 0.0158 0.5096 0.9991; 0.0113 0.5071 0.5018; 0.9834 0.7416 0.2508; 0.9866 0.7443 0.7499; 0.2382 0.0096 0.2507; 0.2347 0.0075 0.7504; 0.2654 0.2453 0.0009; 0.2659 0.2424 0.5013; 0.2336 0.5072 0.7470; 0.2659 0.7403 0.9990; 0.2645 0.7408 0.4960; 0.5133 0.0101 0.0011; 0.5145 0.0059 0.4989; 0.4867 0.2471 0.2520; 0.4838 0.2402 0.7501; 0.5156 0.5104 0.9961; 0.4841 0.7399 0.2465; 0.7335 0.0082 0.2472; 0.7344 0.0072 0.7510; 0.7647 0.2427 0.9978; 0.7649 0.2387 0.4988; 0.7341 0.5083 0.2479; 0.7388 0.5087 0.7505; 0.7654 0.7457 0.9995; 0.7643 0.7430 0.5004", "O": "0.1359 0.1421 0.1254; 0.1159 0.1451 0.3754; 0.1353 0.1440 0.6265; 0.1112 0.1413 0.8772; 0.0674 0.4082 0.1790; 0.1815 0.4091 0.4326; 0.0658 0.4089 0.6796; 0.1836 0.4106 0.9271; 0.1389 0.6411 0.1272; 0.1099 0.6413 0.3765; 0.1362 0.6434 0.6251; 0.1153 0.6445 0.8759; 0.0676 0.9082 0.1809; 0.1835 0.9096 0.4272; 0.0686 0.9093 0.6765; 0.1820 0.9089 0.9291; 0.3863 0.1131 0.1273; 0.3662 0.1096 0.3768; 0.3847 0.1044 0.6263; 0.3621 0.1089 0.8767; 0.3169 0.3459 0.1810; 0.4332 0.3448 0.4322; 0.3165 0.3399 0.6803; 0.4331 0.3422 0.9292; 0.3904 0.6123 0.1159; 0.3556 0.6100 0.3630; 0.3907 0.6066 0.6159; 0.3662 0.6086 0.8672; 0.3184 0.8456 0.1737; 0.4311 0.8408 0.4254; 0.3170 0.8381 0.6782; 0.4318 0.8446 0.9250; 0.6361 0.1456 0.1255; 0.6149 0.1422 0.3753; 0.6345 0.1401 0.6254; 0.6121 0.1445 0.8759; 0.5680 0.4106 0.1757; 0.6820 0.4062 0.4270; 0.5684 0.4068 0.6820; 0.6853 0.4133 0.9288; 0.6377 0.6447 0.1234; 0.6089 0.6389 0.3745; 0.6392 0.6375 0.6222; 0.6140 0.6485 0.8699; 0.5665 0.9102 0.1778; 0.6822 0.9077 0.4260; 0.5682 0.9036 0.6765; 0.6823 0.9126 0.9311; 0.8874 0.1045 0.1188; 0.8653 0.1056 0.3718; 0.8850 0.1053 0.6224; 0.8598 0.1125 0.8705; 0.8178 0.3391 0.1790; 0.9318 0.3400 0.4276; 0.8174 0.3413 0.6759; 0.9328 0.3441 0.9276; 0.8864 0.6066 0.1257; 0.8609 0.6071 0.3763; 0.8871 0.6082 0.6271; 0.8660 0.6114 0.8763; 0.8166 0.8404 0.1799; 0.9335 0.8406 0.4301; 0.8175 0.8406 0.6795; 0.9325 0.8471 0.9291"}}, "run_times": ["one phase's search with PET-MAD, and its r²SCAN+rVV10 relaxations in our DFT code, 20 runs (96 atoms): 111 to 697 s each on 8 vCPUs (AMD EPYC, Intel Xeon).", "tighter r²SCAN+rVV10 relaxations of the phases in our DFT code, 13 runs (96 atoms): 51 to 487 s each on 8 vCPUs (AMD EPYC, Intel Xeon).", "r²SCAN+rVV10 single points in our DFT code, with a search for lower electronic states and Bader charges (96 atoms): 987 s on 8 vCPUs (AMD EPYC).", "the phases, bands and saddle relaxed again in r²SCAN, in our DFT code, with steps from PET-MAD (96 atoms): 1,311 s on 8 vCPUs (AMD EPYC).", "tighter r²SCAN relaxations of the phases in our DFT code (96 atoms): 272 s on 8 vCPUs (AMD EPYC 9755).", "r²SCAN single points in our DFT code, with a search for lower electronic states (96 atoms): 703 s on 8 vCPUs (AMD EPYC 9755).", "the phases, bands and saddle relaxed again in PBEsol, in our DFT code, with steps from PET-MAD (96 atoms): 803 s on 8 vCPUs (AMD EPYC).", "tighter PBEsol relaxations of the phases in our DFT code (96 atoms): 103 s on 8 vCPUs (AMD EPYC).", "PBEsol single points in our DFT code, with a search for lower electronic states (96 atoms): 106 s on 8 vCPUs (AMD EPYC).", "the phases, bands and saddle relaxed again in LDA, in our DFT code, with steps from PET-MAD (96 atoms): 1,423 s on 8 vCPUs (AMD EPYC).", "tighter LDA relaxations of the phases in our DFT code (96 atoms): 190 s on 8 vCPUs (AMD EPYC 9755).", "LDA single points in our DFT code, with a search for lower electronic states (96 atoms): 180 s on 8 vCPUs (AMD EPYC 9755).", "HSE06 single points in our DFT code, with a search for lower electronic states, 3 runs (96 atoms): 48 to 94 s each on one H100.", "r²SCAN+rVV10 single points in our DFT code, with a search for lower electronic states, 3 runs (96 atoms): 65 to 219 s each on 16 vCPUs (AMD EPYC, Intel Xeon)."]}